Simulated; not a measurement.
{"formula": "SrB4O7", "space_group": "Pmn2_1", "property": "relaxed structure and ground state", "method": {"name": "PBE0", "program": "dft", "in_general": "The crystal is relaxed with density functional theory in a plane-wave PAW code, using PBE0, a hybrid functional with a quarter of exact exchange, with spin. DFT starts from a learned potential's guess (PET-MAD or PET-OMat) where that lies near the starting structure, and from the starting structure too where the guess goes far. A few collinear magnetic orders are tried wherever a moment survives, and the relaxation keeps the starting symmetry unless such an order lowers it. All this is at 0 K, for perfectly ordered crystals, without zero-point energy, spin–orbit coupling, a Hubbard U or long-range dispersion forces. Here r²SCAN relaxes each crystal first and searches its magnetic orders. PBE0 then relaxes it again on a coarser k-mesh, and its energy is corrected to the usual mesh by the change that r²SCAN shows between the two. In HSE06, where we tested it, that leaves an error of about 2 meV per atom in an insulator, and up to 20 in a metal. Where both functionals give a crystal no moments and a gap of over 0.15 eV, and r²SCAN shows that the coarser mesh displaces its structure, that is corrected in the same way."}, "values": {"volume_Å3_per_atom": 8.36, "density_g_per_cm3": 4.02, "formation_energy_eV_per_atom": -2.731, "band_gap_eV": 9.96, "least_direct_gap_eV": 10.34, "magnetic_order": "none"}, "structure": {"cell": {"a": 10.725, "b": 4.423, "c": 4.231}, "sites": [["Sr", "2a", 0, 0.2126, 0], ["B", "4b", 0.1218, 0.6746, 0.4745], ["B", "4b", 0.2489, 0.8227, 0.9991], ["O", "2a", 0, 0.77, 0.5804], ["O", "4b", 0.1356, 0.7288, 0.1392], ["O", "4b", 0.1421, 0.3578, 0.5444], ["O", "4b", 0.2214, 0.8692, 0.6431]], "relaxed_in": "PBE0", "starting_structure": "a measured one from the Crystallography Open Database", "before_relaxation": {"space_group": "Pmn2_1", "cell": {"a": 10.724, "b": 4.447, "c": 4.239}, "sites": [["Sr", "2a", 0, 0.212, 0], ["B", "4b", 0.122, 0.674, 0.469], ["B", "4b", 0.249, 0.821, 0.995], ["O", "2a", 0, 0.774, 0.576], ["O", "4b", 0.135, 0.726, 0.132], ["O", "4b", 0.141, 0.357, 0.541], ["O", "4b", 0.223, 0.868, 0.636]]}}, "measured": ["Measured at an unlisted temperature: a = 10.724 Å, b = 4.447 Å and c = 4.239 Å (Gaodeng Xuexiao Huaxue Xuebao 22, 154, 2001; COD 1532016). The relaxed volume is 0.7% smaller. In the measured cell, the relaxed fractional coordinates put every atom within 0.03 Å of its measured place."], "notes_on_the_results": {"notes": ["Relaxed SrB₄O₇: space group Pmn2_1, 24 atoms in the primitive cell, 8.36 Å³ per atom, 4.02 g/cm³", "Neighbours: Sr has 15 O at 2.54 to 3.20 Å [1 more O at 3.48 Å]. B1 and B2 have 4 O at 1.41 to 1.55 Å. O1 has 2 B at 1.44 Å (130° apart) and 1 Sr at 2.64 Å. O2 and O3 have 2 B at 1.41 to 1.45 Å (123 to 129° apart) and 2 Sr at 2.54 to 2.84 Å. O4 has 3 B (1 at 1.53 and 2 at 1.55 Å) and 1 Sr at 3.07 Å. The shortest Sr–B distance is 3.15 Å.", "Formation energy: −2.731 eV per atom, from fcc Sr (space group Fm-3m), α-rhombohedral B (space group R-3m) and O₂ molecules.", "Magnetism: no moments.", "r²SCAN had relaxed the crystal to 8.38 Å³ per atom.", "Band gap (PBE0): 9.96 eV, indirect, from a point near k = (0.06, 0.5, 0.42) to Γ. The least direct gap is 10.34 eV, at Γ. On this structure r²SCAN's gap is 7.98 eV, and its least direct gap is 8.36 eV. Here k is in the reciprocal axes of the conventional cell."]}, "run_times": {"this_calculation": ["r²SCAN single point, 4 runs (24 atoms): from 8 s (18 k-points) to 33 s (196 k-points) on 4 vCPUs, summing to 88 s.", "r²SCAN relaxation (24 atoms, 60 k-points, 5 steps): 15 s on 4 vCPUs (Intel Xeon 6975P-C).", "PBE0 relaxation (24 atoms, 18 k-points, 5 steps): 18 s on 16 vCPUs (AMD EPYC).", "r²SCAN single point with band energies (24 atoms, 60 k-points, bands at 87 k-points): 19 s on 16 vCPUs (Intel Xeon).", "r²SCAN single point with band energies, 2 runs (24 atoms, 60 k-points): 10 s (bands at 10 k-points) and 18 s (bands at 34 k-points) on 4 vCPUs (AMD EPYC).", "PBE0 single point with band energies (24 atoms, 36 k-points, bands at 4 k-points): 56 s on 16 vCPUs (Intel Xeon).", "Together these used 34 vCPU-minutes."]}}